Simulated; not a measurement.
{"formula": "Ba4Al3Ge5", "space_group": "P-6m2", "property": "optical response and colour of a metal", "method": {"name": "r²SCAN", "program": "dft", "known_error": "In our tests on 21 metals, its reflectance near 633 nm missed the measured one by 4 percentage points in the median, but by 19 to 28 in copper, TiN and AuAl₂, and in an earlier test by 38 in VN."}, "notes": ["The spectrum is that of independent particles, without local fields or spin–orbit coupling. The free electrons' damping isn't calculated, but taken as 0.1 eV. The transitions between bands are smeared by 0.1 eV, and their lifetimes, which would smooth peaks and dips, are left out.", "A reflectance is a flat surface's at normal incidence, and the colour is that of its mirror reflection in daylight. They and ε are means over polarisations. The film is free-standing and has that mean ε, and the sunlight is AM1.5G. The sphere is far smaller than the wavelength, and a value for a range is a mean over photon energy. The dip is the lowest clear local minimum from 390 to 750 nm, and its place is only rough.", "The lowest plasmon is taken as the first energy at which ε₁ rises through zero with an ε₂ under 2, or under 5 if that zero is sharp. The strongest peak of energy loss can lie far higher. Over 8 eV ε₁ often grazes zero, so the plasmon can be many eV wide, and another zero could have counted. Its energy hasn't been tested against measurement."], "structure": {"cell": {"a": 4.37, "c": 20.544}, "sites": [["Ba", "2g", 0, 0, 0.1263], ["Ba", "2g", 0, 0, 0.3812], ["Al", "1c", "1/3", "2/3", 0], ["Al", "2i", "2/3", "1/3", 0.2513], ["Ge", "1d", "1/3", "2/3", 0.5], ["Ge", "1e", "2/3", "1/3", 0], ["Ge", "1f", "2/3", "1/3", 0.5], ["Ge", "2h", "1/3", "2/3", 0.2533]], "relaxed_in": "r²SCAN", "starting_structure": "a calculated one, made by putting other elements into a structure from the Materials Project or the Crystallography Open Database and relaxing it with the learned potential PET-OMat"}, "values": {"unscreened_plasma_energy_of_free_electrons_eV": 3.43, "least_unscreened_plasma_energy_over_polarisations_eV": 1.7, "polarisation_of_plasmon_and_onset": "across c", "lowest_plasmon_eV": 11.4, "interband_onset_eV": null, "reflectance_percent": {"450 nm": 39, "550 nm": 42, "633 nm": 37, "650 nm": 36}, "permittivity_at_633_nm": {"ε1": 8.2, "ε2": 12}, "dip_in_reflectance": {"wavelength_nm": 690, "reflectance_percent": 34}, "interband_ε2": {"0.5 eV": 9.0, "0.75 eV": 16, "1 eV": 18, "1.25 eV": 12, "1.5 eV": 10, "2 eV": 12, "3 eV": 12, "5 eV": 7.0}, "colour_CIELAB": {"L*": 70, "a*": -3, "b*": 2, "C*": 4}, "sunlight_absorbed_by_an_opaque_piece_percent": 56, "daylight_through_a_10_nm_film_percent": 32, "width_of_hyperbolic_range_eV": 0.12, "absorption_of_a_small_sphere_in_water_um2_per_um3": {"400 to 700 nm": 14, "700 to 1350 nm": 9.3}, "mean_interband_ε2_from_800_to_2500_nm": 13}, "ground_state": {"method": "r²SCAN", "program": "dft", "energy_above_hull_meV_per_atom": 34, "magnetic_order": "none"}, "notes_on_the_results": {"notes": ["The free electrons' plasma energy is 3.43 eV (4.0 across c and 1.7 along c). The plasmon is given for light polarised across c, where the crystal conducts best. That polarisation's ε₁ first rises through zero at 1.24 eV, but with an ε₂ of 9.9 that is too damped to count as a plasmon. The lowest zero that is sharp, or has little loss, is the plasmon at 11.40 eV.", "Up to 8 eV, the mean ε₂ of the transitions between bands has local peaks of 18 at 1.0 eV and 14 at 2.2 eV. For light polarised across c, the ε₂ of the transitions between bands is already over 1 at 0.3 eV, the lowest energy that is looked at, so no onset is given. A clear window, in which it stays under 1 just above the plasmon, is looked for only where the plasmon lies under 5 eV.", "At 633 nm, by axis, ε is 10 + 14i across c and 4.5 + 5.8i along c. Depending on the polarisation, it reflects 43% across c and 26% along c, a contrast of 16 points by the unrounded values.", "Between 0.5 and 5 eV, a small sphere of it in water absorbs with its most prominent peak at 1.62 eV, where its cross-section for each volume is 13 μm² per μm³ and ε is −0.45 + 6.3i for the polarisation that absorbs most. By 5 eV that cross-section has risen further, to 71. The sphere's plasmon needs ε₁ near −3.5 and a small ε₂.", "From 0.51 eV to 0.63 eV the crystal is hyperbolic: ε₁ is negative for one polarisation and positive for another, and in both larger in size than ε₂. The loss matters least at 0.56 eV, where ε is −31 + 19i across c and 13 + 7.9i along c. Its lower end is set by the positive ε₁, and just beyond it ε is 6.2 + 6.9i along c. Its upper end is set by the negative ε₁, and just beyond it ε is −19 + 19i across c."]}, "run_times": {"this_property": ["r²SCAN single point with independent-particle optics (12 atoms, 300 k-points, 174 bands, k·p interpolation between the k-points): 2.8 min on 4 vCPUs (AMD EPYC)."]}}